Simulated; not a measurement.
{"formula": "K4Si23", "space_group": "Pm-3n", "property": "relaxed structure and ground state", "method": {"name": "rev-vdW-DF2", "program": "VASP 6.6.1", "in_general": "The crystal is relaxed with density functional theory in VASP, a plane-wave PAW code, using rev-vdW-DF2, a nonlocal van der Waals functional, with spin. DFT starts from a learned potential's guess (PET-MAD or PET-OMat) where that lies near the starting structure, and from the starting structure too where the guess goes far. A few collinear magnetic orders are tried wherever a moment survives, and the relaxation keeps the starting symmetry unless such an order lowers it. All this is at 0 K, for perfectly ordered crystals, without zero-point energy, spin–orbit coupling or a Hubbard U. VASP gives the energies, forces and stresses, and our own optimiser moves the atoms and the cell, with the stress corrected for the finite cutoff."}, "structure": {"cell": {"a": 10.305}, "sites": [["K", "2a", 0, 0, 0], ["K", "6c", 0.25, 0, 0.5], ["Si", "6d", 0.25, 0.5, 0], ["Si", "16i", 0.1848, 0.1848, 0.1848], ["Si", "24k", 0, 0.1181, 0.3069]], "relaxed_in": "rev-vdW-DF2", "starting_structure": "a calculated one from the Materials Project", "before_relaxation": {"space_group": "Pm-3n", "cell": {"a": 10.285}, "sites": [["K", "2a", 0, 0, 0], ["K", "6c", 0.25, 0, 0.5], ["Si", "6d", 0.25, 0.5, 0], ["Si", "16i", 0.185, 0.185, 0.185], ["Si", "24k", 0, 0.1184, 0.3066]]}}, "values": {"volume_Å3_per_atom": 20.27, "density_g_per_cm3": 2.43, "formation_energy_eV_per_atom": -0.036, "band_gap_eV": 0.0, "magnetic_order": "none"}, "notes_on_the_results": {"notes": ["Relaxed K₄Si₂₃: space group Pm-3n, 54 atoms in the primitive cell, 20.27 Å³ per atom, 2.43 g/cm³", "Neighbours: K1 has 20 Si (8 at 3.30 and 12 at 3.39 Å). K2 has 24 Si at 3.48 to 3.98 Å. Si1 has 4 Si at 2.41 Å and 4 K at 3.64 Å. Si2 has 4 Si (1 at 2.33 and 3 at 2.38 Å) and 4 K (1 at 3.30 and 3 at 3.83 Å) [12 more Si at 3.81 to 3.87 Å]. Si3 has 4 Si (2 at 2.38, 1 at 2.41 and 1 at 2.43 Å) and 4 K (1 at 3.39, 2 at 3.48 and 1 at 3.98 Å) [10 more Si at 3.83 to 3.91 Å].", "Formation energy: −0.036 eV per atom, from bcc K (space group Im-3m) and Si (space group Fd-3m).", "Magnetism: no moments survive from a start with parallel spins.", "Band gap (rev-vdW-DF2): none, so it is a metal. Its Fermi level lies about 0.6 eV above a gap of about 1.1 eV, with 8 electrons between them for every 54 atoms. The density of states at the Fermi level, averaged over about 0.1 eV, is 0.35 per eV per atom."]}, "run_times": {"this_calculation": ["The learned potential PET-MAD, first guess at the structure, which DFT may not use (54 atoms): 16 s on 4 vCPUs (Intel Xeon).", "VASP, rev-vdW-DF2 single point, 2 runs (54 atoms): 97 s (4 k-points, spin-polarised, light settings) and 4.5 min (54 k-points) on 32 vCPUs (Intel Xeon).", "The learned potential PET-OMat, finite-difference Hessian to precondition DFT's relaxation (54 atoms): 11 s on 4 vCPUs (Intel Xeon).", "VASP, rev-vdW-DF2 relaxation (54 atoms, 3×3×3 k-mesh, 3 steps): 9.7 min on 32 vCPUs (AMD EPYC).", "VASP, rev-vdW-DF2 single point with band energies (54 atoms, 54 k-points, bands at 26 k-points): 9.3 min on 32 vCPUs (AMD EPYC).", "Together these used 13 vCPU-hours."]}}